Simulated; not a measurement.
{"formula": "Ca2BiO2(AsO4)", "space_group": "Cmc2_1", "property": "lattice thermal conductivity", "of": {"temperature_K": 600}, "method": {"name": "the phonons' Boltzmann equation with three-phonon, four-phonon and isotope scattering, and wave-like tunnelling between branches, on forces from r²SCAN", "program": "The DFT code, phono3py 4.13 and FourPhonon 1.3, with our own scripts for the force constants", "known_error": "In our test of r²SCAN near 300 K on 7 crystals with such strongly damped phonons, it was typically a factor of 1.4 from the measured value, and mostly too low."}, "notes": ["The conductivity is a mean over directions, for the perfect lattice as it is at 0 K, whether or not that survives to this temperature.", "The force constants were fitted to the forces in 70 randomly displaced supercells, with Born charges found by perturbation theory with r²SCAN.", "The strongest bonds set the cubic forces' share, which says little of a loosely held atom.", "The carriers' medians are weighted by the heat that each mode carries, and that of the free path needn't be the product of the other two. These medians follow whichever modes still carry the heat, so more scattering can raise them.", "The carriers' speed along a direction is only its part that way, and the figures that name no direction are of the mean.", "Branches are counted from the lowest at each wavevector.", "The phonons' mesh has 270 wavevectors, and a listed mode's share of the heat is that of all its equivalent wavevectors together. The modes nearest Γ also stand for the longer waves that the mesh misses, so their shares, and those of the lowest frequencies, depend on the mesh. The four-phonon rates are sampled at random, so the lifetime and share of a mode that is scattered mostly that way can be far off.", "Tunnelling between branches is in the conductivity, and is left out of the shares of the heat and of the medians.", "The grains' walls are taken to scatter every phonon. The values by axis within one grain have the bulk crystal's tunnelling.", "An element's sites are numbered in the order in which the structure lists them.", "Wavevectors q are in the reciprocal axes of the conventional cell. After ≡ comes the shortest equivalent one.", "The vibrations are calculated without spin–orbit coupling, which can shift them with such heavy atoms.", "The remaining notes are on the crystal's structure and ground state.", "With spin–orbit coupling a gap in r²SCAN is usually too narrow, so it needn't be nearer the real one than the gap without."], "caution": "Some of these results are doubtful; see the notes after them.", "values": {"conductivity_W_per_m_K": 1.1, "conductivity_by_axis_W_per_m_K": {"a": 1.1, "b": 0.75, "c": 1.6}, "isotopically_pure_conductivity_W_per_m_K": 1.1, "conductivity_in_100_nm_grains_W_per_m_K": 1.0, "conductivity_by_axis_within_one_100_nm_grain_W_per_m_K": {"a": 1.0, "b": 0.72, "c": 1.4}, "frequency_below_which_heat_is_carried_in_100_nm_grains_cm-1": {"50%": 49, "90%": 360}, "percent_of_heat_by_the_lowest_three_branches_in_100_nm_grains": 61, "lattice_thermal_diffusivity_mm2_per_s": 0.44, "isochoric_heat_capacity_MJ_per_m3_K": 2.62, "heat_carriers": {"median_free_path_nm": 6.9, "median_speed_km_per_s": 2.3, "median_lifetime_ps": 3.1, "percent_of_heat_capacity_that_carries_half_the_heat": 0.56}, "heat_carriers_along_the_best_direction": {"median_speed_km_per_s": 1.9, "median_lifetime_ps": 2.7, "percent_of_heat_capacity_that_carries_half_the_heat": 0.41}, "heat_carriers_along_the_worst_direction": {"median_speed_km_per_s": 1.7, "median_lifetime_ps": 2.2, "percent_of_heat_capacity_that_carries_half_the_heat": 0.24}, "frequency_below_which_heat_is_carried_cm-1": {"50%": 46, "90%": 343}, "percent_of_heat_by_frequency_cm-1": {"0 to 50": 59, "50 to 100": 14, "100 to 150": 6, "150 to 200": 3, "200 to 250": 2, "250 to 300": 1, "300 to 350": 5, "350 to 400": 3, "400 to 450": 2, "over 450": 5}, "percent_of_heat_by_branch": {"1": 14, "2": 30, "3": 24, "4": 2, "5": 2, "6": 2, "7 to 60": 27}, "modes_that_carry_the_most_heat": [{"branch": 3, "at": "q = (0, 0, 1/9)", "equivalent_wavevectors": 2, "frequency_cm-1": 37, "speed_km_per_s": 5.2, "lifetime_ps": 10, "percent_of_heat": 6.7}, {"branch": 2, "at": "q = (1/5, 0, 1/9)", "equivalent_wavevectors": 4, "frequency_cm-1": 30, "speed_km_per_s": 2.9, "lifetime_ps": 13, "percent_of_heat": 5.2}, {"branch": 3, "at": "q = (1/5, 0, 0)", "equivalent_wavevectors": 2, "frequency_cm-1": 37, "speed_km_per_s": 4.7, "lifetime_ps": 7.2, "percent_of_heat": 4.5}, {"branch": 2, "at": "q = (0, 0, 1/9)", "equivalent_wavevectors": 2, "frequency_cm-1": 18, "speed_km_per_s": 2.6, "lifetime_ps": 26, "percent_of_heat": 4.1}, {"branch": 3, "at": "q = (1/5, 0, 1/9)", "equivalent_wavevectors": 4, "frequency_cm-1": 48, "speed_km_per_s": 4.0, "lifetime_ps": 5.1, "percent_of_heat": 3.9}, {"branch": 2, "at": "q = (1/5, 0, 0)", "equivalent_wavevectors": 2, "frequency_cm-1": 19, "speed_km_per_s": 2.6, "lifetime_ps": 17, "percent_of_heat": 3.2}, {"branch": 1, "at": "q = (0, 0, 1/9)", "equivalent_wavevectors": 2, "frequency_cm-1": 17, "speed_km_per_s": 2.5, "lifetime_ps": 19, "percent_of_heat": 2.9}, {"branch": 3, "at": "q = (0, 1/3, 1/9)", "equivalent_wavevectors": 4, "frequency_cm-1": 49, "speed_km_per_s": 3.5, "lifetime_ps": 3.3, "percent_of_heat": 2.3}], "heat_capacity_weighted_anharmonic_linewidth_percent_of_frequency": 7.6, "cubic_forces_at_classical_thermal_displacements_percent_of_harmonic": 22, "four_phonon_percent_of_heat_carrying_phonons_scattering": 21, "tunnelling_percent_of_conductivity": 44}, "structure": {"cell": {"a": 8.872, "b": 11.927, "c": 5.553}, "sites": [["Ca", "8b", 0.1973, 0.1061, 0], ["Bi", "4a", 0, 0.4099, 0.0096], ["As", "4a", 0, 0.1821, 0.4561], ["O", "4a", 0, 0.0522, 0.3276], ["O", "4a", 0, 0.1823, 0.7599], ["O", "8b", 0.1523, 0.4977, 0.7498], ["O", "8b", 0.1566, 0.2447, 0.344]], "relaxed_in": "r²SCAN", "starting_structure": "a measured one from the Crystallography Open Database"}, "ground_state": {"method": "r²SCAN", "program": "dft", "energy_above_hull_meV_per_atom": 0, "magnetic_order": "none"}, "notes_on_the_results": {"notes": ["The conductivity would be 20% higher without four-phonon scattering, and unchanged in the relaxation-time approximation.", "Our own correction for the longest sound waves, which phono3py's mesh samples poorly, gives 9% of the conductivity.", "Tunnelling isn't calculated again for the mean values without four-phonon scattering, with one isotope of each element and in grains, but is held at 0.50 W/(m K).", "By the fitted force constants, the lowest optical mode at Γ is 69 cm⁻¹, moving the atoms mostly along a, with 72% of its kinetic energy on Bi and 15% on Ca; and the lowest mode of the waves that double the cell, at the zone-boundary point q = (1, 0, 0) ≡ (0, 1, 0), is 40 cm⁻¹, with 45% of its kinetic energy on Ca, 25% on As and 25% on O (11% on O1 and 10% on O4).", "At 600 K its phonons are strongly damped. Heat then also shifts their frequencies, which is left out, and can change the value by a third or more.", "A separate calculation of its harmonic spectrum, by frozen waves, found no imaginary mode at its own wavevectors.", "The remaining notes are on the crystal's structure and ground state.", "Without spin–orbit coupling, a wide gap in r²SCAN of an oxide of Bi is typically within about 10% of the measured edge of absorption."]}, "run_times": {"this_property": ["Drawing of randomly displaced supercells: 2 s on 4 vCPUs (AMD EPYC).", "r²SCAN single point, 66 runs: from 10 s (100 atoms, 2 k-points) to 31 s (100 atoms, 2×2×2 k-mesh) on 16 vCPUs (AMD EPYC), summing to 17 min.", "r²SCAN single point, 8 runs: from 19 s to 27 s (both of those: 60 atoms, 4 k-points) on 4 vCPUs (AMD EPYC), summing to 3.1 min.", "r²SCAN DFPT permittivity and Born charges with their ground state (20 atoms, 36 k-points, further k-points of its own for the field's response): 17 s on 16 vCPUs (AMD EPYC).", "phono3py and FourPhonon, phonon Boltzmann transport with three-phonon scattering and randomly sampled four-phonon processes, after a fit of force constants to given forces (20 atoms, 270 three-phonon q-points): 6.1 min on 16 vCPUs (Intel Xeon).", "Together these used 6.5 vCPU-hours."]}}